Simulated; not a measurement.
{"material": "amorphous SiO₂/largely crystalline HfO₂ with an oxide layer of 75% Lu and 25% Ga", "family": "dipole layers between amorphous silica and largely crystalline hafnia", "design": {"dopant": "Ga", "codopant": "Lu", "share": 75}, "added_cations_1e14_per_cm2": {"Ga": 1.81, "Lu": 5.44}, "method": "Learned potentials made this structure. NEP89 quenched the two films, and PET-MAD relaxed them, and then, with every mass set to 25 u, melted the middle of the stack at 5000 K, held it at 3200 K for 4.5 ps, cooled it to 1400 K in 9 ps and then to 100 K, and relaxed it. r²SCAN at 500 eV (PAW, Γ point, dipole correction) then relaxed it for up to 12 steps, towards 0.12 eV/Å. Atoms tagged 0 stayed where the potentials put them, and those tagged 2 moved as one body. The undoped stacks' and crystalline oxides' values were calculated beforehand in the DFT code, with the same PAW files. A threshold shift is the vacuum step of a blank, which is the same stack with a layer of HfO₂, less this stack's.", "check_against_measurements": "This method missed its check: for six elements, differences between mean shifts were 0.32 V off, where 0.25 was allowed and predicting no change gives 0.44. That supports a large change's direction, and not its size. The other quantities are unchecked. No measured shift was compared for Ga. No measured shift was compared for Lu.", "limits": "There is no silicon channel, gate metal or fixed charge, and the layer was put at the interface by hand. The potentials have no explicit long-range electrostatics. PET-MAD's energies favour large dipoles more than r²SCAN's do, so it probably exaggerates differences between layers. The slab's free faces can set its gap. The melt's height is fixed by an assumed volume for each oxide, which the added thickness mostly repeats.", "note": "This is one small glass. Its step scatters from glass to glass by 0.6 to 1.2 V, depending on the layer, so only the mean of many is a prediction. A state's shares are as the DFT code divides it among the atoms, and another division would give other shares.", "zero_of_the_shifts": "The blank only adds HfO₂ to HfO₂, which should shift nothing, yet its vacuum step lies 0.26 ± 0.05 V from that of the stack with no layer, for an unknown cause. So the zero of these shifts is unsure by about that much, and those from the blank were mostly more negative than the measured ones. This layer's mean shift is negative from the blank and positive from the stack with no layer, so the calculation doesn't show which way it moves a threshold.", "threshold_shift_of_all_cells_V": {"mean": -0.138, "standard_error": 0.07, "cells": 128, "mean_from_the_stack_with_no_layer": 0.127}, "r2SCAN": {"vacuum_step_hafnia_less_silica_eV": -1.503, "slab_gap_eV": 4.288, "highest_filled_state_shares": {"O": 0.9, "Si": 0.02, "Hf": 0.02, "Ga": 0.0, "Lu": 0.05}, "lowest_empty_state_shares": {"O": 0.52, "Si": 0.02, "Hf": 0.38, "Ga": 0.05, "Lu": 0.03}, "threshold_shift_V": 0.729, "largest_force_left_eV_per_angstrom": 0.115, "dopants": {"Ga": {"effective_coordination_number": 3.95, "oxygen_bond_angstrom": 1.851, "share_of_its_oxygens_on_Si": 0.5, "share_of_its_oxygens_on_Hf": 0.5}, "Lu": {"effective_coordination_number": 4.91, "oxygen_bond_angstrom": 2.185, "share_of_its_oxygens_on_Si": 0.58, "share_of_its_oxygens_on_Hf": 0.54}}, "Si_O_Si_bridges": 38, "oxygens_on_one_Si": 20, "O_O_bonds": 0}, "structure_from_the_learned_potentials": {"cell_angstrom": [10.5, 10.5, 29.0], "elements": "O O O O O O Si O O O O Si O Si O O O O O O Si Si O O O Si O O Si Si O O Si O O O Si Si O O O Si O Si O Si O O O O O Si Si Si O O Si Si O Si O Si O Si O O O Si O O O Si O O O Hf O O O Hf Hf Hf O O O Hf Hf O O O O O O O O O O O Hf O O Hf O Hf O Hf O O Hf Hf O O Hf O O Hf Hf Hf O O O O O Hf Hf Hf O O O O O O Hf O O O Hf Hf O O Hf Hf O O O O O Ga O Lu Lu O Lu Ga O Lu O O O O Lu O O Lu", "tags": "10001101011011010100010001101011110100110100101110011000110110110010001012112222121121221212222111111221211221212112211222212111121221121112221211111111111111111111", "positions_angstrom": [[2.925, 3.046, 17.642], [0.661, 9.747, 8.161], [6.392, 0.08, 5.896], [7.056, 6.276, 7.786], [8.081, 4.108, 16.55], [6.534, 4.411, 9.542], [3.548, 4.322, 8.408], [10.026, 6.021, 12.358], [1.014, 5.761, 5.538], [1.506, 9.53, 10.747], [4.345, 7.761, 14.903], [2.032, 4.522, 5.837], [2.273, 5.543, 12.149], [7.56, 8.997, 9.69], [0.21, 8.219, 6.043], [8.528, 2.06, 9.386], [8.786, 9.761, 6.886], [3.411, 5.112, 9.831], [6.623, 9.384, 8.31], [3.448, 2.837, 9.055], [7.683, 5.137, 8.717], [1.498, 9.377, 12.349], [4.848, 4.446, 7.438], [6.923, 8.059, 5.961], [3.56, 4.6, 5.185], [9.885, 6.866, 9.356], [6.894, 7.849, 13.417], [0.083, 6.417, 7.949], [1.502, 10.4, 9.39], [8.781, 2.547, 7.91], [6.748, 7.975, 10.689], [3.84, 3.466, 11.897], [0.937, 6.53, 11.883], [2.783, 10.029, 13.096], [0.452, 0.403, 5.783], [1.576, 1.728, 12.397], [10.4, 6.648, 6.339], [6.131, 1.59, 6.463], [1.24, 3.645, 10.765], [0.694, 6.908, 10.317], [1.228, 3.154, 5.388], [2.635, 3.28, 16.058], [7.602, 1.926, 7.023], [0.953, 1.858, 6.349], [8.986, 8.253, 9.305], [5.069, 4.354, 5.832], [8.776, 5.757, 9.763], [0.156, 9.928, 13.067], [5.963, 5.414, 15.2], [2.431, 1.623, 6.958], [10.278, 2.245, 7.403], [0.645, 2.149, 11.179], [8.221, 1.438, 10.838], [3.51, 1.493, 8.151], [5.62, 2.829, 5.512], [5.017, 1.381, 7.617], [7.047, 4.185, 15.228], [6.038, 7.451, 12.07], [8.871, 6.285, 5.853], [2.671, 4.343, 11.104], [0.852, 1.311, 9.796], [7.275, 6.494, 6.194], [5.138, 0.314, 13.827], [10.307, 9.803, 14.64], [2.263, 4.556, 7.449], [8.531, 4.134, 7.778], [7.952, 10.336, 10.546], [10.399, 9.663, 6.715], [6.222, 5.468, 5.439], [3.064, 0.186, 8.96], [8.295, 4.549, 14.17], [7.186, 9.444, 6.775], [7.176, 9.458, 19.375], [4.006, 10.276, 23.803], [3.958, 6.878, 20.151], [9.021, 8.424, 19.69], [9.242, 2.629, 21.801], [7.502, 7.836, 23.757], [7.508, 10.279, 23.805], [5.753, 3.877, 23.385], [5.767, 2.454, 19.513], [7.504, 1.218, 22.28], [5.901, 7.294, 17.793], [9.238, 1.592, 17.837], [4.003, 2.583, 23.752], [9.924, 4.473, 15.558], [4.008, 6.463, 22.279], [9.255, 0.099, 21.991], [6.824, 10.045, 16.144], [4.002, 5.026, 23.811], [9.285, 6.871, 18.493], [2.248, 2.623, 21.8], [0.508, 5.023, 23.815], [9.25, 7.877, 21.8], [5.757, 0.1, 21.988], [7.569, 1.562, 20.025], [5.886, 4.211, 18.892], [8.182, 6.769, 16.168], [9.413, 2.421, 19.711], [7.304, 6.888, 20.101], [0.757, 3.449, 19.213], [5.757, 9.128, 23.377], [5.751, 2.626, 21.797], [5.549, 7.978, 19.598], [7.503, 5.028, 23.815], [10.465, 5.243, 19.005], [0.22, 5.384, 17.108], [0.498, 2.581, 23.756], [9.252, 3.878, 23.39], [7.711, 0.141, 17.824], [5.756, 5.347, 21.995], [3.976, 1.622, 20.047], [7.505, 6.466, 22.285], [3.457, 2.103, 15.225], [1.589, 0.702, 17.699], [2.259, 9.125, 23.378], [0.509, 6.46, 22.282], [5.401, 1.044, 15.725], [0.395, 9.003, 19.942], [2.264, 7.872, 21.793], [7.497, 2.585, 23.758], [4.012, 7.834, 23.751], [9.256, 5.351, 22.003], [2.17, 2.018, 19.26], [4.005, 1.214, 22.278], [2.096, 7.984, 19.721], [0.852, 6.404, 20.24], [3.553, 9.157, 18.863], [9.211, 9.256, 17.695], [0.513, 7.831, 23.749], [2.933, 4.655, 15.295], [2.256, 5.345, 21.992], [9.256, 9.13, 23.383], [0.916, 2.982, 15.893], [8.759, 4.284, 19.335], [0.506, 10.272, 23.808], [10.088, 7.563, 16.582], [2.51, 9.484, 17.094], [0.493, 1.234, 20.192], [2.253, 0.097, 21.989], [0.504, 1.213, 22.282], [2.254, 3.877, 23.385], [4.065, 10.113, 16.195], [5.758, 7.876, 21.793], [10.466, 6.237, 14.93], [6.032, 1.442, 17.75], [9.855, 0.728, 15.232], [4.313, 9.15, 13.671], [5.808, 5.817, 12.258], [6.388, 7.875, 15.753], [5.957, 3.893, 11.355], [1.502, 7.758, 17.728], [4.133, 5.858, 14.034], [0.18, 1.385, 16.677], [9.601, 1.886, 11.622], [3.455, 1.625, 13.148], [1.006, 9.224, 15.641], [4.554, 8.059, 12.22], [6.3, 2.768, 15.031], [6.981, 2.122, 11.575], [7.307, 5.604, 18.159], [1.535, 7.804, 12.695], [9.244, 8.61, 14.856], [8.711, 6.726, 13.757]]}, "structure_after_r2SCAN": {"cell_angstrom": [10.5, 10.5, 29.0], "elements": "O O O O O O Si O O O O Si O Si O O O O O O Si Si O O O Si O O Si Si O O Si O O O Si Si O O O Si O Si O Si O O O O O Si Si Si O O Si Si O Si O Si O Si O O O Si O O O Si O O O Hf O O O Hf Hf Hf O O O Hf Hf O O O O O O O O O O O Hf O O Hf O Hf O Hf O O Hf Hf O O Hf O O Hf Hf Hf O O O O O Hf Hf Hf O O O O O O Hf O O O Hf Hf O O Hf Hf O O O O O Ga O Lu Lu O Lu Ga O Lu O O O O Lu O O Lu", "tags": "10001101011011010100010001101011110100110100101110011000110110110010001012112222121121221212222111111221211221212112211222212111121221121112221211111111111111111111", "positions_angstrom": [[2.764, 3.215, 17.615], [0.661, 9.747, 8.161], [6.392, 0.08, 5.896], [7.056, 6.276, 7.786], [7.935, 4.238, 16.486], [6.54, 4.428, 9.57], [3.548, 4.322, 8.408], [9.967, 6.082, 12.336], [1.014, 5.761, 5.538], [1.453, 9.575, 10.749], [4.24, 7.892, 14.85], [2.032, 4.522, 5.837], [2.218, 5.615, 12.136], [7.548, 9.016, 9.684], [0.21, 8.219, 6.043], [8.515, 2.04, 9.37], [8.786, 9.761, 6.886], [3.388, 5.14, 9.813], [6.623, 9.384, 8.31], [3.448, 2.837, 9.055], [7.683, 5.137, 8.717], [1.403, 9.452, 12.35], [4.848, 4.446, 7.438], [6.923, 8.059, 5.961], [3.56, 4.6, 5.185], [9.873, 6.883, 9.343], [6.749, 7.968, 13.382], [0.083, 6.417, 7.949], [1.49, 10.426, 9.383], [8.781, 2.547, 7.91], [6.726, 7.988, 10.667], [3.784, 3.554, 11.909], [0.883, 6.602, 11.876], [2.663, 10.123, 13.118], [0.452, 0.403, 5.783], [1.501, 1.806, 12.384], [10.4, 6.648, 6.339], [6.131, 1.59, 6.463], [1.206, 3.708, 10.732], [0.675, 6.96, 10.308], [1.228, 3.154, 5.388], [2.481, 3.424, 16.028], [7.602, 1.926, 7.023], [0.953, 1.858, 6.349], [8.97, 8.265, 9.303], [5.069, 4.354, 5.832], [8.78, 5.762, 9.753], [0.03, 9.996, 13.016], [5.812, 5.518, 15.184], [2.431, 1.623, 6.958], [10.278, 2.245, 7.403], [0.604, 2.21, 11.139], [8.189, 1.455, 10.828], [3.51, 1.493, 8.151], [5.62, 2.829, 5.512], [5.017, 1.381, 7.617], [6.911, 4.311, 15.166], [5.922, 7.546, 12.022], [8.871, 6.285, 5.853], [2.627, 4.415, 11.091], [0.856, 1.354, 9.774], [7.275, 6.494, 6.194], [5.034, 0.417, 13.815], [10.145, 9.937, 14.587], [2.263, 4.556, 7.449], [8.531, 4.134, 7.778], [7.933, 10.345, 10.555], [10.399, 9.663, 6.715], [6.222, 5.468, 5.439], [3.064, 0.186, 8.96], [8.139, 4.7, 14.099], [7.186, 9.444, 6.775], [7.024, 9.64, 19.363], [3.83, 10.493, 23.761], [3.794, 7.086, 20.118], [8.865, 8.584, 19.64], [9.067, 2.846, 21.759], [7.327, 8.052, 23.715], [7.332, 10.495, 23.763], [5.578, 4.094, 23.343], [5.588, 2.628, 19.464], [7.329, 1.435, 22.238], [5.772, 7.484, 17.748], [9.09, 1.76, 17.794], [3.828, 2.8, 23.71], [9.795, 4.624, 15.499], [3.833, 6.68, 22.237], [9.08, 0.316, 21.949], [6.701, 10.207, 16.128], [3.827, 5.243, 23.769], [9.132, 7.041, 18.44], [2.073, 2.84, 21.758], [0.333, 5.24, 23.773], [9.075, 8.094, 21.758], [5.582, 0.317, 21.946], [7.399, 1.76, 19.977], [5.75, 4.371, 18.83], [8.042, 6.895, 16.119], [9.242, 2.621, 19.664], [7.141, 7.061, 20.06], [0.605, 3.639, 19.192], [5.582, 9.345, 23.335], [5.576, 2.843, 21.755], [5.399, 8.158, 19.551], [7.328, 5.244, 23.773], [10.318, 5.421, 18.96], [0.054, 5.514, 17.059], [0.323, 2.798, 23.714], [9.077, 4.094, 23.348], [7.562, 0.317, 17.814], [5.581, 5.564, 21.953], [3.799, 1.808, 20.015], [7.33, 6.683, 22.243], [3.319, 2.249, 15.219], [1.425, 0.855, 17.645], [2.083, 9.342, 23.336], [0.334, 6.677, 22.24], [5.28, 1.175, 15.701], [0.23, 9.19, 19.896], [2.089, 8.089, 21.751], [7.322, 2.801, 23.716], [3.837, 8.05, 23.709], [9.081, 5.567, 21.961], [1.998, 2.186, 19.211], [3.829, 1.431, 22.236], [1.929, 8.176, 19.676], [0.683, 6.597, 20.202], [3.372, 9.359, 18.822], [9.043, 9.423, 17.659], [0.338, 8.048, 23.707], [2.771, 4.8, 15.264], [2.081, 5.562, 21.95], [9.08, 9.346, 23.341], [0.771, 3.121, 15.853], [8.612, 4.487, 19.287], [0.331, 10.489, 23.766], [9.94, 7.71, 16.54], [2.357, 9.638, 17.033], [0.313, 1.433, 20.149], [2.078, 0.314, 21.947], [0.329, 1.43, 22.24], [2.079, 4.093, 23.343], [3.931, 10.269, 16.179], [5.582, 8.092, 21.751], [10.319, 6.392, 14.885], [5.874, 1.603, 17.708], [9.708, 0.876, 15.158], [4.223, 9.254, 13.599], [5.669, 5.924, 12.238], [6.284, 8.056, 15.704], [5.94, 3.948, 11.397], [1.347, 7.906, 17.688], [4.019, 5.968, 14.019], [0.015, 1.514, 16.623], [9.564, 1.947, 11.593], [3.367, 1.733, 13.147], [0.834, 9.372, 15.604], [4.466, 8.226, 12.102], [6.163, 2.897, 14.924], [6.937, 2.141, 11.544], [7.16, 5.771, 18.084], [1.447, 7.877, 12.708], [9.07, 8.756, 14.81], [8.604, 6.869, 13.67]]}, "run_times": ["melt and quench of 2 cells with the learned potential PET-MAD, 64 runs (164 atoms): 2,304 to 6,166 s each on 4 vCPUs (AMD EPYC, Intel Xeon).", "r²SCAN relaxation, 128 runs (164 atoms): 111 to 1,505 s each on 16 vCPUs (AMD EPYC, Intel Xeon).", "HSE06 single point, 4 runs (164 atoms): 470 to 1,416 s each on 16 vCPUs (AMD EPYC, Intel Xeon)."]}